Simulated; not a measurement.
{"formula": "BaTbMn2O5", "space_group": "P4/nmm", "property": "orbital make-up of the electronic states", "method": {"name": "r²SCAN+U (U = 1.7 eV on Mn), with Löwdin's projections of the states", "program": "our DFT code", "known_error": "In our tests on eleven compounds of Cr to Ni, VASP's U, which acts on other orbitals than our DFT code's, gave the d states 1 to 9 points more of the valence edge, in one made the lowest empty state another band's, and moved the d states' centre up by up to 0.4 eV and the anion's p down by up to 0.6 in the five where those were compared, while another choice of orbitals often changes a share by 10 to 60% of itself."}, "notes": ["Our DFT code projects the states on free atoms' orbitals, made orthogonal by Löwdin's method, and our own script averages over energy, so counts and shares are approximate.", "A shell's centre is the mean energy of the middle 80% of its filled states, over all its element's atoms, and its marks are the means around their 10% and 90% points. Its count includes its share of the bonds, so a formally empty shell has one too.", "What a shell has below the lowest energy that is counted, as in the 2s bands of N, O and F, is left out, so its count can be short.", "Energies are from the Fermi level, and states are counted down to −12 eV, or −17 for Ba 5p. A shell may have gaps between its marks, so its centre is a mean and needn't be a level. Weight in a distant band can pull a mark far out, and the centre too.", "The U lowers the filled states of the shell that it acts on and raises the empty ones, so these figures depend on its size.", "Densities of states are of both spins, and are converged to about 5%, except beside narrow peaks and in dips. Those at the Fermi level are averaged over about 0.1 eV, so beside a steep edge they take in its tail.", "The rest of the states lies in shells that aren't named, such as most elements' outer s, or in no orbital, as between the atoms. Most metals' empty p shells aren't projected on, so their neighbours' counts and shares take in part of that weight.", "The empty d shell of Ba is projected on for the shares, and not for the counts.", "The d shells of Ba and Tb are wide enough to take in part of the neighbours' states, so their weight in the filled states and at the Fermi level can be too high.", "These states are calculated without spin–orbit coupling, which would split Ba 5p.", "The remaining notes are on the crystal's structure and ground state.", "Tb is calculated as trivalent, with its 4f electrons held in the core, so their moment and levels are left out. Its PAW file is pslibrary's, regenerated with an added f projector that was set by agreement with VASP.", "r²SCAN+U can choose the wrong magnetic order, or give one to a crystal that really has none."], "caution": "The crystal's structure or ground state is in some doubt; see the notes after the results.", "values": {"filled_shells": {"Ba 5p": {"electrons_per_atom": 5.9, "centre_eV": -12.79, "lower_mark_eV": -13.1, "upper_mark_eV": -11.9}, "Tb 5d": {"electrons_per_atom": 1.2, "centre_eV": -4.78, "lower_mark_eV": -6.5, "upper_mark_eV": -2.7}, "Mn 3d": {"electrons_per_atom": 5.1, "centre_eV": -3.98, "lower_mark_eV": -6.3, "upper_mark_eV": -1.4}, "O 2p": {"electrons_per_atom": 5.1, "centre_eV": -4.08, "lower_mark_eV": -6.1, "upper_mark_eV": -2.1}}, "states_at_the_fermi_level_per_eV_per_atom": 0.069, "mean_states_per_eV_per_atom_in_ranges_from_the_fermi_level": {"−1.5 to 0 eV": 0.18, "−0.3 to 0 eV": 0.073, "0 to 0.3 eV": 0.039, "0 to 1.5 eV": 0.056}, "shares_at_the_fermi_level_percent": {"Mn 3d": 53, "O 2p": 36, "Tb 5d": 1, "the rest": 10}, "states_at_the_fermi_level_per_eV_per_atom_of_its_element": {"Ba 5d": 0.001, "Tb 5d": 0.006, "Mn 3d": 0.16, "O 2p": 0.045}}, "structure": {"origin_choice": 2, "cell": {"a": 5.571, "c": 7.615}, "sites": [["Ba", "2a", 0.75, 0.25, 0], ["Tb", "2b", 0.75, 0.25, 0.5], ["Mn", "2c", 0.25, 0.25, 0.2602], ["Mn", "2c", 0.25, 0.25, 0.7259], ["O", "2c", 0.25, 0.25, 0.9953], ["O", "8j", 0.0063, 0.0063, 0.685]], "relaxed_in": "r²SCAN+U (U = 1.7 eV on Mn)", "starting_structure": "a calculated one from the Materials Project"}, "ground_state": {"method": "r²SCAN+U", "program": "our DFT code", "energy_above_hull_meV_per_atom": 0, "magnetic_order_without_4f_moments": "antiferromagnetic", "kind_of_order_is_decided_in_this_method": false}, "notes_on_the_results": {"notes": ["Within 1.5 eV of the Fermi level the density of states, per eV and atom and averaged over about 0.1 eV, is highest (0.61) at −1.35 eV. It stays above half of that from −1.53 to −1.23 eV, which reaches beyond those 1.5 eV. Within 1.5 eV of the Fermi level it is lowest (0.034) at +0.20 eV.", "The remaining notes are on the crystal's structure and ground state.", "The Mn ions lie on a symmetry axis and, by a rough count from the net moment, may have their d level partly filled, and no run started from a Jahn–Teller distortion that alternates from ion to ion. So r²SCAN+U could have missed a gap that needs such a distortion, or an order of the orbitals or charges.", "The electrons with a U may settle in several states, and this is the lowest that a search found in this cell.", "The crystal comes out as a metal with its U, which suits insulators: a U favours moments, and an order of charges or orbitals that would open a gap can be missed."]}, "run_times": {"this_property": ["Our DFT code, r²SCAN+U single point with density of states, 2 runs (18 atoms, 245 k-points, 1,296-point k-mesh for the density of states, spin-polarised): 1.8 to 2.1 min each on 16 vCPUs (AMD EPYC).", "Of these, the runs added for the analysis of the shells (methods run: r²SCAN+U) used 33 vCPU-minutes.", "Of these, the runs added for the analysis of the Fermi level (methods run: r²SCAN+U) used 29 vCPU-minutes.", "A calculation may also rest on runs that weren't added for it."]}}